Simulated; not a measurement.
{"formula": "Na4TiSe4", "space_group": "C2/c", "property": "Bader charges", "method": {"name": "r²SCAN+rVV10, with Bader's analysis of the density", "program": "our DFT code", "known_error": "In our tests on over 100 crystals, our DFT code's and VASP's mean charges of an element differed by 0.01 e in the median, and by about 0.3 e at most, in perchlorates, where our DFT code's match a calculation with all the electrons."}, "notes": ["Sites are numbered by element in the order of the structure's list, and are given only where an element's atoms differ by 0.05 e or more.", "A Bader charge is not an oxidation state: in a salt it's usually smaller, and in an alloy it also counts how the atoms share the space.", "Our own script averages the atoms' charges, and gives any maximum of the density on a bond between two like atoms of a non-metal or metalloid to those atoms.", "The remaining notes are on the crystal's structure and ground state.", "The gap in r²SCAN+rVV10 is typically 20 to 30% too narrow, by our tests."], "structure": {"cell": {"a": 27.911, "b": 7.241, "c": 21.334, "beta": 123.98}, "sites": [["Na", "8f", 0.0386, 0.0746, 0.2132], ["Na", "8f", 0.0501, 0.1945, 0.5058], ["Na", "8f", 0.0729, 0.461, 0.7774], ["Na", "8f", 0.1518, 0.2229, 0.4364], ["Na", "8f", 0.1524, 0.4773, 0.1715], ["Na", "8f", 0.1668, 0.0122, 0.6884], ["Na", "8f", 0.1718, 0.2872, 0.0244], ["Na", "8f", 0.1847, 0.1261, 0.8658], ["Ti", "8f", 0.0286, 0.3048, 0.9053], ["Ti", "8f", 0.2398, 0.4135, 0.3706], ["Se", "8f", 0.0354, 0.3853, 0.3718], ["Se", "8f", 0.0715, 0.2321, 0.6627], ["Se", "8f", 0.0713, 0.2458, 0.0358], ["Se", "8f", 0.0777, 0.1208, 0.8636], ["Se", "8f", 0.1514, 0.2435, 0.2876], ["Se", "8f", 0.1773, 0.2706, 0.5863], ["Se", "8f", 0.2379, 0.4843, 0.974], ["Se", "8f", 0.2445, 0.3116, 0.8105]], "relaxed_in": "r²SCAN+rVV10", "starting_structure": "a calculated one from the Materials Project"}, "values": {"mean_charges_e": {"Na": 0.85, "Ti": 1.67, "Se": -1.27}, "charges_of_unlike_sites_e": {"Se1": -1.28, "Se2": -1.27, "Se3": -1.24, "Se4": -1.31, "Se5": -1.33, "Se6": -1.22, "Se7": -1.23, "Se8": -1.29}, "mean_basin_volumes_Å3": {"Na": 10.0, "Ti": 11.1, "Se": 43.1}}, "ground_state": {"method": "r²SCAN+rVV10", "program": "our DFT code", "energy_above_hull_meV_per_atom": 0, "magnetic_order": "none"}, "run_times": {"this_property": ["Our DFT code, r²SCAN+rVV10 single point with Bader charges (72 atoms, 30 k-points): 3.6 min on 16 vCPUs (Intel Xeon)."]}}